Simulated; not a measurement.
{"formula": "NaLi3CoTeO6", "space_group": "C2", "property": "relaxed structure and formation energy", "method": {"name": "r²SCAN+U (U = 2.3 eV on Co)", "program": "dft", "known_error": "On oxides and halides with a U in our tests, it missed measured formation enthalpies by 0.03 eV per atom and volumes by 1% on average. Its competing phases and elements may have used any of our builds. Put on one zero, their energies agreed within 0.13 meV per atom in nine of ten, but about one magnetic run in fifty ended in another state."}, "notes": ["A learned potential took the relaxation's first steps, and DFT finished it. No distortion of lower symmetry was looked for, except any that an order of spins or orbitals brings, so the crystal may be unstable against one.", "The values with spin–orbit coupling rest on a further run, with no atom moved and the spins started along c. All the others leave it out.", "The hull is built from a list of measured and predicted phases of these elements, in the same method. Most of those were relaxed by a learned potential and then loosely by DFT, which in a few left the potential's cell as it was.", "The energies of the metals with a U, and of O₂, F₂ and Cl₂, each have a shift that is fitted to measured formation enthalpies.", "A label such as Li1 counts that element's sites, in the structure's order.", "Our list of phases has no other structure of this formula, so none was compared.", "Its gap is called direct or indirect in the zone of the magnetic cell, which is twice as large as the crystal's primitive cell and folds its bands.", "In our tests on oxides, the gap in r²SCAN with a U missed measured ones by 0.5 eV on average, and was about as often too wide as too narrow.", "r²SCAN+U can choose the wrong magnetic order, or give one to a crystal that really has none."], "caution": "Some of these results are doubtful; see the notes after them.", "values": {"formation_energy_eV_per_atom": -1.833, "energy_above_hull_meV_per_atom": 7, "band_gap_eV": 2.76, "gap_is_direct": false, "least_direct_gap_eV": 2.84, "density_g_per_cm3": 4.55, "volume_Å3_per_atom": 9.93, "magnetic_order": "antiferromagnetic", "kind_of_order_is_decided_in_this_method": false, "net_moment_μB_per_formula_unit": 0.0, "formation_energy_with_spin_orbit_eV_per_atom": -1.827, "band_gap_with_spin_orbit_eV": 2.76, "dimensions_of_bonding": 3, "is_polar": true, "nearest_neighbours_Å": {"Te–O": 1.93, "Li–O": 2.06, "Co–O": 2.08, "Na–O": 2.24}, "neighbours": {"Na": "6 O (2 at 2.24, 2 at 2.28 and 2 at 2.33 Å) [NaO₆ octahedron, angles 76 to 97°]", "Li1": "6 O (2 at 2.06, 2 at 2.12 and 2 at 2.47 Å) [LiO₆ octahedron, uneven bonds, angles 80 to 100°]", "Li2": "6 O (2 at 2.12, 2 at 2.17 and 2 at 2.39 Å) [LiO₆ octahedron, uneven bonds, angles 80 to 102°]", "Li3": "6 O (2 at 2.07, 2 at 2.19 and 2 at 2.22 Å) [LiO₆ octahedron, angles 78 to 97°]", "Co": "6 O (2 at 2.08, 2 at 2.13 and 2 at 2.16 Å) [CoO₆ octahedron, angles 78 to 98°]", "Te": "6 O (2 at 1.93 and 4 at 1.94 Å) [TeO₆ octahedron, angles 87 to 94°]", "O1": "1 Te at 1.93 Å, 3 Li (1 at 2.12, 1 at 2.17 and 1 at 2.22 Å), 1 Co at 2.16 Å and 1 Na at 2.24 Å", "O2 and O3": "1 Te at 1.94 Å, 3 Li (2 at 2.06 to 2.19 and 1 at 2.39 to 2.47 Å), 1 Co at 2.08 to 2.13 Å and 1 Na at 2.28 to 2.33 Å"}, "shortest_distances_of_other_pairs_Å": {"Na–Li": 2.9, "Li–Li": 2.96, "Li–Co": 3.01, "Na–Co": 3.02}, "lowest_mixture_of_other_formulas": [{"formula": "Li4CoTeO6", "space_group": "C2", "share_of_atoms": 0.75, "formation_energy_eV_per_atom": -1.882, "structure_is_from": "the Materials Project"}, {"formula": "Na4CoTeO6", "space_group": "P2/c", "share_of_atoms": 0.25, "formation_energy_eV_per_atom": -1.712}], "energy_above_that_mixture_meV_per_atom": 7}, "structure": {"cell": {"a": 5.242, "b": 9.128, "c": 5.305, "beta": 110.19}, "sites": [["Na", "2a", 0, 0, 0], ["Li", "2a", 0, 0.3334, 0], ["Li", "2a", 0, 0.6819, 0], ["Li", "2b", 0, 0.8481, 0.5], ["Co", "2b", 0, 0.5187, 0.5], ["Te", "2b", 0, 0.1854, 0.5], ["O", "4c", 0.2202, 0.3352, 0.7312], ["O", "4c", 0.2325, 0.188, 0.2844], ["O", "4c", 0.2382, 0.035, 0.7178]], "relaxed_in": "r²SCAN+U (U = 2.3 eV on Co)", "before_relaxation": {"source": "a calculated one from the Open Quantum Materials Database", "space_group": "C2", "cell": {"a": 5.23, "b": 9.111, "c": 5.308, "beta": 110.06}, "sites": [["Na", "2a", 0, 0, 0], ["Li", "2a", 0, 0.3359, 0], ["Li", "2a", 0, 0.6805, 0], ["Li", "2b", 0, 0.8482, 0.5], ["Co", "2b", 0, 0.5179, 0.5], ["Te", "2b", 0, 0.1851, 0.5], ["O", "4c", 0.2201, 0.3364, 0.7341], ["O", "4c", 0.2349, 0.1869, 0.282], ["O", "4c", 0.2411, 0.0329, 0.7197]]}}, "notes_on_the_results": {"notes": ["The lowest orders that were compared lie within 1 meV per magnetic atom of each other, so in this method the crystal would order only below about 10 K, if at all, unless other pairs of spins couple more strongly.", "Through its 6 O, Na shares edges with 8 Li, 2 Co and 2 Te, and corners with 2 Li, 2 Co and 2 Te. Through their 6 O, Li1 and Li2 each share edges with 3 Na, 5 Li, 2 Co and 2 Te, and corners with 2 Li (Li–O–Li 167 to 172°), 2 Co and 2 Te. Through its 6 O, Li3 shares edges with 2 Na, 4 Li, 3 Co and 3 Te, and corners with 2 Na and 4 Li (Li–O–Li 167 to 172°). Through its 6 O, Co shares edges with 2 Na, 7 Li and 3 Te, and corners with 2 Na and 4 Li. Through its 6 O, Te shares edges with 2 Na, 7 Li and 3 Co, and corners with 2 Na and 4 Li.", "The formation energy is relative to bcc Na, bcc Li, Co's fitted energy, trigonal Te and O₂'s fitted energy.", "The magnetic order is undecided, since the lowest states are too close to rank with confidence.", "The gap depends on the order: in r²SCAN+U and on the same k-points, another state, with a net moment of 3.0 μB per formula unit, has a gap that is 0.11 eV narrower.", "Occupations of the d shells' natural orbitals, out of 1 for each spin, with U = 2.3 eV on Co: Co, majority 1.00 × 5 and minority 0.99 × 2, 0.13, 0.12, 0.03.", "The electrons with a U may settle in several states, and this is the lowest that a search found in this cell."]}, "run_times": {"relaxation_and_ground_state": ["The learned potential PET-OMat, first guess at the structure, which DFT may not use (12 atoms): 5 s on 4 vCPUs (AMD EPYC).", "r²SCAN+U single point, 11 runs: from 9 s (12 atoms, 60 k-points, light settings) to 30 s (12 atoms, 100 k-points, spin-polarised) on 4 vCPUs (Intel Xeon), summing to 4.3 min.", "r²SCAN+U single point, 4 runs (spin-polarised): from 9 s (24 atoms, 32 k-points, light settings) to 45 s (24 atoms, 144 k-points) on 16 vCPUs (Intel Xeon), summing to 91 s.", "r²SCAN+U search for the lowest filling of the orbitals, 2 runs (spin-polarised, light settings): 27 s (24 atoms, 12 k-points) and 2.5 min (12 atoms, 3×3×3 k-mesh) on 4 vCPUs (Intel Xeon).", "r²SCAN+U relaxation (12 atoms, 100 k-points, spin-polarised, 5 steps): 12 s on 16 vCPUs (Intel Xeon).", "r²SCAN+U single point with band energies, 3 runs (24 atoms, spin-polarised): from 14 s (144 k-points, bands at 10 k-points) to 37 s (144 k-points, bands at 83 k-points) on 16 vCPUs (Intel Xeon), summing to 66 s.", "r²SCAN+U+SOC single point with band energies (24 atoms, 30 k-points, bands at 11 k-points): 24 s on 16 vCPUs (Intel Xeon).", "Together these used 81 vCPU-minutes."]}}